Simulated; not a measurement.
{"formula": "Y4AgBiS8", "space_group": "R3m", "property": "spin–orbit splittings at the band edges", "method": {"name": "r²SCAN with spin–orbit coupling", "program": "dft", "known_error": "In our tests on 11 semiconductors with no atom heavier than tellurium, r²SCAN's split-off energies were typically 5% under the measured ones (in Carrier and Wei, arXiv:cond-mat/0403409), while its gaps are usually too narrow, and its spin splittings have had only one test against measurement (Sakano et al., arXiv:1205.3005)."}, "notes": ["The bands, and so the gap, were made self-consistent with spin–orbit coupling, with no atom moved.", "Coordinates of k are in the reciprocal axes of the conventional cell.", "The remaining notes are on the crystal's structure and ground state.", "r²SCAN+rVV10 puts Cu's and Ag's filled d levels too high, so such a compound's gap is typically 0.6 to 1.1 eV too narrow, and can close.", "With spin–orbit coupling a gap in r²SCAN+rVV10 is usually too narrow, so it needn't be nearer the real one than the gap without."], "values": {"r²SCAN_gap_without_the_coupling_eV": 2.33, "r²SCAN_gap_with_the_coupling_eV": 2.13, "valence_top_at": "near k = (0.12, 0, 1.5)", "conduction_bottom_at": "near k = (0.04, 0, 0.04)", "valence_spin_splitting_meV": 6, "conduction_spin_splitting_meV": 43, "conduction_spin_splitting_coefficient_α_eV_Å": 0.57}, "structure": {"cell": {"a": 7.982, "c": 19.795}, "sites": [["Ag", "3a", 0, 0, 0], ["Y", "3a", 0, 0, 0.2557], ["Y", "9b", 0.1708, 0.8292, 0.4626], ["Bi", "3a", 0, 0, 0.6383], ["S", "3a", 0, 0, 0.3885], ["S", "3a", 0, 0, 0.871], ["S", "9b", 0.1599, 0.8401, 0.7172], ["S", "9b", 0.1748, 0.8252, 0.2074]], "relaxed_in": "r²SCAN+rVV10", "starting_structure": "a calculated one from the Alexandria database"}, "ground_state": {"method": "r²SCAN+rVV10", "program": "dft", "energy_above_hull_meV_per_atom": 63, "magnetic_order": "none"}, "notes_on_the_results": {"notes": ["Without the coupling, the conduction edge at Γ has three levels within 29 meV. With it, the second pair of levels there lies 195 meV higher than the first, and the third 203 meV higher. The closest fit to one threefold level has a split-off energy of 198 meV. That doesn't count as a value, since without the coupling another level lies 886 meV higher, and the coupling here may be strong enough to mingle the two.", "Without the coupling, the valence edge isn't a threefold level that lies clear of the other bands, so it gets no split-off energy.", "Spins at the valence edge: the band's two branches lie 5.5 meV apart. The edge lies 0.114 Å⁻¹ from the zone-boundary point k = (0, 0, 1.5), where time reversal makes them meet, and 14 meV higher than the band there. That is more than the splitting, so the edge has been moved by something else, and no linear coefficient describes it.", "Spins at the conduction edge: the band's two branches lie 43 meV apart. The edge lies 0.040 Å⁻¹ from Γ, where time reversal makes them meet, and 12 meV lower than the band there. Near Γ they part by 2αk, with a linear coefficient α of 0.57 eV Å across [0 0 1] and next to nothing along it. The spins circle round the point at right angles to k, in Rashba's pattern. Their component along any one axis makes up at most 50% of their squared length, with each direction of k weighted by its splitting squared. Rashba's pattern makes up 100% of the spins' squared length, with the same weights."]}, "run_times": {"this_property": ["r²SCAN single point, 2 runs (14 atoms): 10 s (3×3×3 k-mesh) and 20 s (5×5×5 k-mesh) on 4 vCPUs (AMD EPYC).", "r²SCAN single point with band energies, 4 runs (14 atoms, 3×3×3 k-mesh): from 15 s (bands at 14 k-points) to 23 s (bands at 40 k-points) on 4 vCPUs (AMD EPYC), summing to 72 s.", "r²SCAN+SOC single point with band energies (14 atoms, 3×3×3 k-mesh, with a search for the band edges over many further k-points): 43 s on 16 vCPUs (AMD EPYC).", "Together these used 18 vCPU-minutes."]}}